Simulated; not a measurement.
{"formula": "BaGa2Sn4", "space_group": "Cmmm", "property": "Bader charges", "method": {"name": "r²SCAN, with Bader's analysis of the density", "program": "our DFT code", "known_error": "In our tests on over 100 crystals, our DFT code's and VASP's mean charges of an element differed by 0.01 e in the median, and by about 0.3 e at most, in perchlorates, where our DFT code's match a calculation with all the electrons."}, "notes": ["A Bader charge is not an oxidation state: in a salt it's usually smaller, and in an alloy it also counts how the atoms share the space.", "Our own script averages the atoms' charges, and gives any maximum of the density on a bond between two like atoms of a non-metal or metalloid to those atoms.", "Electrons between the atoms, as in an electride, count as an atom's unless the density has a maximum there.", "The values leave out spin–orbit coupling.", "The remaining notes are on the crystal's structure and ground state.", "r²SCAN puts grey tin, the reference for Sn, about 0.1 eV per atom too far below white tin, the metal (against the real difference in Mehl et al., arXiv:2010.07168). So a metal's formation energy can be about 0.1 eV too high for each Sn atom, as our fit to measured intermetallics also finds, with a wide scatter. That changes its energy above the hull only where elemental Sn is a competing phase."], "caution": "The crystal's structure or ground state is in some doubt; see the notes after the results.", "structure": {"cell": {"a": 5.487, "b": 13.034, "c": 5.427}, "sites": [["Ba", "2a", 0, 0, 0], ["Ga", "4j", 0, 0.4, 0.5], ["Sn", "4i", 0, 0.297, 0], ["Sn", "4j", 0, 0.1761, 0.5]], "relaxed_in": "r²SCAN", "starting_structure": "a calculated one from the Alexandria database"}, "values": {"mean_charges_e": {"Ba": 1.28, "Ga": -0.17, "Sn": -0.24}, "mean_basin_volumes_Å3": {"Ba": 29.3, "Ga": 23.6, "Sn": 29.4}}, "ground_state": {"method": "r²SCAN", "program": "our DFT code", "energy_above_hull_meV_per_atom": 136, "magnetic_order": "none"}, "notes_on_the_results": {"notes": ["The remaining notes are on the crystal's structure and ground state.", "The crystal's relaxation moved far from the starting structure."]}, "run_times": {"this_property": ["Our DFT code, r²SCAN single point with Bader charges (7 atoms, 504 k-points): 22 s on 4 vCPUs (AMD EPYC)."]}}